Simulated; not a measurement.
{"formula": "Sr3Au4Ge4", "space_group": "Immm", "property": "relaxed structure and formation energy", "method": {"name": "r²SCAN", "program": "our DFT code", "known_error": "On alloys and other crystals with few anions or none in our tests, it missed measured formation enthalpies by 0.05 eV per atom and volumes by 1.5% on average. Its competing phases and elements may have used any of our builds. Put on one zero, their energies agreed within 0.13 meV per atom in nine of ten, but about one magnetic run in fifty ended in another state."}, "notes": ["A learned potential took the relaxation's first steps, and DFT finished it. No distortion of lower symmetry was looked for, except any that an order of spins or orbitals brings, so the crystal may be unstable against one.", "The values with spin–orbit coupling rest on a further run, with no atom moved. All the others leave it out. In our tests on six compounds, our DFT code and VASP differed by 0.01 eV per atom on average in the coupling's effect on the formation energy.", "The hull is built from a list of measured and predicted phases of these elements, in the same method. Most of those were relaxed by a learned potential and then loosely by DFT, which in a few left the potential's cell as it was.", "In our tests the cohesive energies of 22 transition metals missed by 0.4 eV per atom on average, and a compound carries its elements' errors in proportion.", "The states at the Fermi level are averaged over about 0.1 eV.", "A label such as Sr1 counts that element's sites, in the structure's order.", "The formation energy is relative to fcc Sr (ferromagnetic in r²SCAN, unlike the real metal; the moments lower that metal by about 8 meV per Sr atom), fcc Au and diamond Ge.", "Our list of phases has no other structure of this formula, so none was compared."], "values": {"formation_energy_eV_per_atom": -0.649, "energy_above_hull_meV_per_atom": 0, "cohesive_energy_eV_per_atom": 3.79, "band_gap_eV": 0.0, "states_at_fermi_level_per_eV_per_atom": 0.44, "unenhanced_sommerfeld_coefficient_mJ_per_K2_per_mol_of_atoms": 1.03, "density_g_per_cm3": 8.6, "volume_Å3_per_atom": 23.54, "magnetic_order": "none", "formation_energy_with_spin_orbit_eV_per_atom": -0.663, "band_gap_with_spin_orbit_eV": 0.0, "states_at_fermi_level_with_spin_orbit_per_eV_per_atom": 0.44, "dimensions_of_bonding": 3, "is_polar": false, "nearest_neighbours_Å": {"Ge–Ge": 2.48, "Au–Ge": 2.55, "Sr–Au": 3.33}, "neighbours": {"Sr1": "4 Au at 3.33 Å and 8 Ge at 3.42 Å", "Sr2": "8 Au (2 at 3.40, 2 at 3.43 and 4 at 3.47 Å) and 6 Ge (4 at 3.40 and 2 at 3.42 Å) [1 more Ge at 3.94 Å]", "Au1": "4 Ge at 2.64 Å, 4 Au at 3.19 Å and 4 Sr (2 at 3.40 and 2 at 3.43 Å)", "Au2": "3 Ge at 2.55 Å and 6 Sr (2 at 3.33 and 4 at 3.47 Å)", "Ge1": "1 Ge at 2.48 Å, 2 Au at 2.55 Å and 6 Sr at 3.42 Å", "Ge2": "5 Au (1 at 2.55 and 4 at 2.64 Å) and 4 Sr at 3.40 Å [1 more Sr at 3.94 Å]"}, "lowest_mixture_of_other_formulas": [{"formula": "Sr2AuGe3", "space_group": "Fmmm", "share_of_atoms": 0.545, "formation_energy_eV_per_atom": -0.722, "structure_is_from": "OQMD"}, {"formula": "SrAu3Ge", "space_group": "P4/nmm", "share_of_atoms": 0.455, "formation_energy_eV_per_atom": -0.554, "structure_is_from": "the Materials Project"}], "energy_above_that_mixture_meV_per_atom": -4}, "structure": {"cell": {"a": 4.495, "b": 4.523, "c": 25.472}, "sites": [["Sr", "2a", 0, 0, 0], ["Sr", "4j", 0.5, 0, 0.1492], ["Au", "4i", 0, 0, 0.2494], ["Au", "4j", 0.5, 0, 0.4041], ["Ge", "4i", 0, 0, 0.4514], ["Ge", "4j", 0.5, 0, 0.304]], "relaxed_in": "r²SCAN", "before_relaxation": {"source": "a calculated one from the Open Quantum Materials Database", "space_group": "Immm", "cell": {"a": 4.544, "b": 4.547, "c": 25.739}, "sites": [["Sr", "2a", 0, 0, 0], ["Sr", "4j", 0.5, 0, 0.1491], ["Au", "4i", 0, 0, 0.25], ["Au", "4j", 0.5, 0, 0.4043], ["Ge", "4i", 0, 0, 0.4515], ["Ge", "4j", 0.5, 0, 0.3041]]}}, "notes_on_the_results": {"notes": ["The relaxed crystal is itself among the listed phases, one from OQMD.", "No lower state came from starting with parallel spins."]}, "run_times": {"relaxation_and_ground_state": ["The learned potential PET-MAD, first guess at the structure, which DFT may not use (11 atoms): 15 s on 4 vCPUs (Intel Xeon).", "Our DFT code, r²SCAN single point, 4 runs (11 atoms): from 13 s (128 k-points, light settings) to 22 s (128 k-points, spin-polarised, light settings) on 4 vCPUs (AMD EPYC), summing to 69 s.", "Our DFT code, r²SCAN single point (11 atoms, 432 k-points): 10 s on 16 vCPUs (AMD EPYC).", "Our DFT code, r²SCAN relaxation, 2 runs (11 atoms): 12 s (144 k-points, 5 steps) and 19 s (432 k-points, 4 steps) on 16 vCPUs (AMD EPYC).", "Our DFT code, r²SCAN single point with band energies (11 atoms, 200 k-points, bands at 171 k-points): 20 s on 16 vCPUs (AMD EPYC).", "Our DFT code, r²SCAN single point with density of states (11 atoms, 147 k-points, 1,176-point k-mesh for the density of states): 15 s on 16 vCPUs (AMD EPYC).", "Our DFT code, r²SCAN+SOC single point with density of states (11 atoms, 147 k-points, 1,176-point k-mesh for the density of states): 57 s on 16 vCPUs (AMD EPYC).", "Together these used 41 vCPU-minutes."]}}